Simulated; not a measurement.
{"formula": "CuAuGa2S4", "space_group": "I-4", "property": "Bader charges", "method": {"name": "r²SCAN, with Bader's analysis of the density", "program": "our DFT code", "known_error": "In our tests on over 100 crystals, our DFT code's and VASP's mean charges of an element differed by 0.01 e in the median, and by about 0.3 e at most, in perchlorates, where our DFT code's match a calculation with all the electrons."}, "notes": ["A Bader charge is not an oxidation state: in a salt it's usually smaller, and in an alloy it also counts how the atoms share the space.", "Our own script averages the atoms' charges, and gives any maximum of the density on a bond between two like atoms of a non-metal or metalloid to those atoms.", "The values leave out spin–orbit coupling.", "The remaining notes are on the crystal's structure and ground state.", "r²SCAN puts Cu's and Ag's filled d levels too high, so such a compound's gap is typically 0.6 to 1.1 eV too narrow, and can close."], "structure": {"cell": {"a": 5.471, "c": 10.604}, "sites": [["Cu", "2a", 0, 0, 0], ["Au", "2c", 0, 0.5, 0.25], ["Ga", "2b", 0, 0, 0.5], ["Ga", "2d", 0, 0.5, 0.75], ["S", "8g", 0.2348, 0.2662, 0.882]], "relaxed_in": "r²SCAN", "starting_structure": "a calculated one from the Open Quantum Materials Database"}, "values": {"mean_charges_e": {"Cu": 0.55, "Au": 0.17, "Ga": 1.31, "S": -0.83}, "mean_basin_volumes_Å3": {"Cu": 13.9, "Au": 24.2, "Ga": 12.5, "S": 23.9}}, "ground_state": {"method": "r²SCAN", "program": "our DFT code", "energy_above_hull_meV_per_atom": 60, "magnetic_order": "none"}, "run_times": {"this_property": ["Our DFT code, r²SCAN single point with Bader charges (8 atoms, 245 k-points): 19 s on 4 vCPUs (AMD EPYC)."]}}